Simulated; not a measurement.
{"formula": "BaRhP", "space_group": "P2_13", "property": "orbital make-up of the electronic states", "method": {"name": "r²SCAN, with Löwdin's projections of the states", "program": "our DFT code", "known_error": "In our tests on 61 crystals, our DFT code and VASP agreed within 0.05 eV on a centre and 1 point on a share nine times in ten, but another choice of orbitals often changes a share by 10 to 60% of itself, and typically moves a centre by 0.1 eV, or by 0.3 for an early metal's d and 0.7 for a metal's p."}, "notes": ["Our DFT code projects the states on free atoms' orbitals, made orthogonal by Löwdin's method, and our own script averages over energy, so counts and shares are approximate.", "A shell's centre is the mean energy of the middle 80% of its filled states, over all its element's atoms, and its marks are the means around their 10% and 90% points. Its count includes its share of the bonds, so a formally empty shell has one too.", "Energies are from the Fermi level, and states are counted down to −12 eV, or −17 for Ba 5p and P 3p. A shell may have gaps between its marks, so its centre is a mean and needn't be a level. Weight in a distant band can pull a mark far out, and the centre too.", "Densities of states are of both spins, and are converged to about 5%, except beside narrow peaks and in dips. Those at the Fermi level are averaged over about 0.1 eV, so beside a steep edge they take in its tail.", "The rest of the states lies in shells that aren't named, such as most elements' outer s, or in no orbital, as between the atoms. Most metals' empty p shells aren't projected on, so their neighbours' counts and shares take in part of that weight.", "The empty d shell of Ba is projected on for the shares, and not for the counts.", "The d shell of Ba is wide enough to take in part of the neighbours' states, so its weight at the Fermi level can be too high.", "These states are calculated without spin–orbit coupling, which would split Ba 5p."], "values": {"filled_shells": {"Ba 5p": {"electrons_per_atom": 6.0, "centre_eV": -13.43, "lower_mark_eV": -13.9, "upper_mark_eV": -12.5}, "Rh 4d": {"electrons_per_atom": 8.6, "centre_eV": -2.41, "lower_mark_eV": -4.5, "upper_mark_eV": -1.0}, "P 3p": {"electrons_per_atom": 4.0, "centre_eV": -3.43, "lower_mark_eV": -4.8, "upper_mark_eV": -0.7}}, "states_at_the_fermi_level_per_eV_per_atom": 0.27, "mean_states_per_eV_per_atom_in_ranges_from_the_fermi_level": {"−1.5 to 0 eV": 0.71, "−0.3 to 0 eV": 0.37, "0 to 0.3 eV": 0.21, "0 to 1.5 eV": 0.35}, "shares_at_the_fermi_level_percent": {"Rh 4d": 39, "P 3p": 29, "Ba 5d": 22, "the rest": 9}, "states_at_the_fermi_level_per_eV_per_atom_of_its_element": {"Ba 5d": 0.18, "Rh 4d": 0.32, "P 3p": 0.24}}, "structure": {"cell": {"a": 6.5}, "sites": [["Ba", "4a", 0.1187, 0.1187, 0.1187], ["Rh", "4a", 0.8475, 0.8475, 0.8475], ["P", "4a", 0.4044, 0.4044, 0.4044]], "relaxed_in": "r²SCAN", "starting_structure": "a calculated one, made by putting other elements into a structure from the Materials Project or the Crystallography Open Database and relaxing it with the learned potential PET-OMat"}, "ground_state": {"method": "r²SCAN", "program": "our DFT code", "energy_above_hull_meV_per_atom": 0, "magnetic_order": "none"}, "notes_on_the_results": {"notes": ["Within 1.5 eV of the Fermi level the density of states, per eV and atom and averaged over about 0.1 eV, is highest (1.78) at the lower end of that range. Within 1.5 eV of the Fermi level it is lowest (0.17) at +0.35 eV."]}, "run_times": {"this_property": ["Our DFT code, r²SCAN single point with density of states, 2 runs (12 atoms, 6×6×6 k-mesh, 10×10×10 k-mesh for the density of states): 25 to 31 s each on 16 vCPUs (AMD EPYC).", "Of these, the runs added for the analysis of the shells (methods run: r²SCAN) used 8.3 vCPU-minutes.", "Of these, the runs added for the analysis of the Fermi level (methods run: r²SCAN) used 6.7 vCPU-minutes.", "A calculation may also rest on runs that weren't added for it."]}}